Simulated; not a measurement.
{"material": "amorphous SiO₂/largely crystalline HfO₂ with an oxide layer of 50% Ce and 50% Gd", "family": "dipole layers between amorphous silica and largely crystalline hafnia", "design": {"dopant": "Ce", "codopant": "Gd", "share": 50}, "added_cations_1e14_per_cm2": {"Ce": 3.63, "Gd": 3.63}, "method": "Learned potentials made this structure. NEP89 quenched the two films, and PET-MAD relaxed them, and then, with every mass set to 25 u, melted the middle of the stack at 5000 K, held it at 3200 K for 4.5 ps, cooled it to 1400 K in 9 ps and then to 100 K, and relaxed it. r²SCAN in VASP at 420 eV (PAW, Γ point, dipole correction) then relaxed it for up to 12 steps, towards 0.12 eV/Å. Atoms tagged 0 stayed where the potentials put them, and those tagged 2 moved as one body. A threshold shift is the vacuum step of a blank, which is the same stack with a layer of HfO₂, less this stack's. The learned potential is poor for open 4f shells, so it melted Y in place of Gd, and only the DFT relaxation tells the two apart. There Gd is trivalent, with its 4f electrons held in the core, so their levels are left out of the gap. Our DFT code has no PAW file of Eu, Gd or Yb with 4f in the core, so VASP calculated these cells. The undoped ones are our DFT code's.", "check_against_measurements": "This method missed its check: for six elements, differences between mean shifts were 0.32 V off, where 0.25 was allowed and predicting no change gives 0.44. That supports a large change's direction, and not its size. The other quantities are unchecked. No measured shift was compared for Ce. Measured with Gd alone, in other stacks: about −0.35 V from a cap of unknown dose, though +0.11 V without the gate's silicon overlayer (Caraveo-Frescas et al., Applied Physics Letters, 2012).", "limits": "There is no silicon channel, gate metal or fixed charge, and the layer was put at the interface by hand. The potentials have no explicit long-range electrostatics. PET-MAD's energies favour large dipoles more than r²SCAN's do, so it probably exaggerates differences between layers. The slab's free faces can set its gap. The melt's height is fixed by an assumed volume for each oxide, which the added thickness mostly repeats.", "note": "This is one small glass. Its step scatters from glass to glass by 0.6 to 1.2 V, depending on the layer, so only the mean of many is a prediction. A state's shares are of its weight inside VASP's PAW spheres, and another division would give other shares.", "zero_of_the_shifts": "The blank only adds HfO₂ to HfO₂, which should shift nothing, yet its vacuum step lies 0.26 ± 0.05 V from that of the stack with no layer, for an unknown cause. So the zero of these shifts is unsure by about that much, and those from the blank were mostly more negative than the measured ones.", "threshold_shift_of_all_cells_V": {"mean": -0.372, "standard_error": 0.061, "cells": 125, "mean_from_the_stack_with_no_layer": -0.116}, "r2SCAN": {"vacuum_step_hafnia_less_silica_eV": -0.76, "slab_gap_eV": 1.251, "highest_filled_state_shares": {"O": 0.91, "Si": 0.0, "Hf": 0.05, "Gd": 0.02, "Ce": 0.02}, "lowest_empty_state_shares": {"O": 0.01, "Si": 0.0, "Hf": 0.0, "Gd": 0.0, "Ce": 0.99}, "threshold_shift_V": -0.829, "largest_force_left_eV_per_angstrom": 0.223, "dopants": {"Ce": {"effective_coordination_number": 4.15, "oxygen_bond_angstrom": 2.179, "share_of_its_oxygens_on_Si": 0.29, "share_of_its_oxygens_on_Hf": 0.71}, "Gd": {"effective_coordination_number": 5.23, "oxygen_bond_angstrom": 2.283, "share_of_its_oxygens_on_Si": 0.26, "share_of_its_oxygens_on_Hf": 0.68}}, "Si_O_Si_bridges": 41, "oxygens_on_one_Si": 14, "O_O_bonds": 0}, "structure_from_the_learned_potentials": {"cell_angstrom": [10.5, 10.5, 29.0], "elements": "O Si O O Si O O O O O O O Si Si O O Si Si O O Si O O O O O O Si Si O Si Si O Si Si Si O Si O O O Si Si O O O O O Si Si O O Si Si O O O O O O Si O O O O Si O O O O Si O O O O Hf O O Hf O O O O O O O Hf O O O O O O Hf O O O O Hf O O O Hf Hf O O Hf Hf O O O O O O O O Hf O Hf O Hf Hf O Hf O Hf O Hf O Hf Hf O Hf O O Hf O Hf Hf O O Hf O Hf O O O O Gd O O O Ce O Gd Ce Ce O Gd O Gd O Ce O O O", "tags": "1110101000100111000001001001111110110001010111110001001000010100101100101222221122111122212121221122121111222111111212221222212121112121222112111111111111111111111111", "positions_angstrom": [[2.788, 2.651, 9.57], [3.743, 6.563, 11.18], [1.008, 2.76, 11.402], [10.174, 3.996, 5.032], [9.5, 0.404, 9.805], [6.128, 1.006, 5.51], [8.156, 1.069, 9.147], [4.032, 7.667, 8.134], [0.287, 7.834, 7.348], [8.171, 8.088, 7.698], [10.258, 9.559, 15.729], [9.475, 1.37, 5.424], [5.433, 10.312, 6.405], [3.077, 4.276, 9.337], [9.689, 9.202, 9.652], [2.198, 0.455, 11.026], [9.619, 8.668, 8.098], [2.504, 10.096, 6.666], [2.319, 4.42, 5.411], [2.261, 8.677, 5.864], [0.765, 8.012, 5.804], [6.968, 7.097, 9.742], [1.303, 0.606, 6.293], [10.314, 9.224, 5.193], [2.117, 9.376, 13.096], [5.412, 8.695, 6.087], [7.575, 3.194, 5.334], [1.628, 1.716, 10.248], [5.339, 10.438, 10.895], [6.615, 9.458, 11.162], [6.667, 7.809, 11.172], [6.797, 6.287, 15.358], [9.895, 4.069, 9.687], [4.936, 7.294, 6.83], [9.727, 0.623, 15.92], [0.536, 4.25, 10.809], [6.409, 2.52, 7.637], [6.594, 1.3, 8.698], [6.242, 6.45, 7.277], [1.684, 4.937, 9.91], [8.523, 5.543, 8.256], [2.83, 0.176, 12.512], [10.264, 0.127, 6.077], [5.782, 1.319, 10.115], [4.093, 5.211, 10.212], [1.821, 6.299, 18.444], [6.911, 5.595, 13.891], [5.2, 7.236, 11.556], [9.132, 2.937, 5.741], [0.816, 5.0, 5.665], [6.099, 10.469, 7.888], [2.837, 7.683, 10.305], [6.217, 2.586, 6.012], [9.75, 4.507, 8.13], [0.086, 4.781, 12.247], [9.269, 3.171, 7.345], [0.504, 5.069, 7.263], [4.152, 6.164, 5.953], [0.719, 6.55, 5.1], [4.455, 9.631, 9.849], [3.755, 4.588, 6.184], [0.368, 1.244, 9.346], [2.544, 9.824, 8.258], [3.454, 4.271, 7.747], [2.952, 6.271, 12.526], [7.463, 6.754, 8.27], [9.14, 6.188, 17.931], [8.312, 6.969, 15.422], [3.888, 0.28, 6.264], [4.923, 3.544, 5.685], [3.372, 8.71, 9.168], [9.679, 10.195, 7.54], [2.907, 3.777, 17.833], [2.854, 2.57, 21.948], [0.128, 2.562, 22.142], [4.258, 7.812, 22.438], [2.886, 0.813, 23.898], [8.138, 0.814, 23.899], [9.731, 7.656, 16.754], [2.532, 1.482, 13.478], [0.122, 6.059, 22.147], [8.132, 4.313, 23.913], [1.685, 3.661, 15.055], [8.117, 2.595, 18.43], [4.174, 4.41, 20.394], [5.388, 9.31, 17.76], [9.505, 4.309, 22.438], [2.882, 4.311, 23.908], [0.447, 0.807, 23.957], [8.233, 9.01, 17.47], [2.845, 6.056, 21.95], [9.672, 7.641, 20.354], [8.095, 6.056, 21.952], [8.573, 5.931, 19.766], [8.105, 2.572, 21.952], [0.128, 9.557, 22.139], [3.345, 5.686, 16.016], [4.124, 0.962, 20.262], [1.596, 2.561, 23.53], [8.135, 7.81, 23.903], [1.497, 2.148, 19.511], [5.693, 7.816, 23.968], [5.485, 6.062, 19.928], [3.718, 1.507, 15.189], [4.458, 0.19, 12.227], [6.922, 4.611, 19.931], [4.258, 4.313, 22.437], [6.847, 2.565, 23.535], [5.374, 9.561, 22.146], [10.476, 0.962, 17.347], [9.446, 0.858, 20.21], [7.991, 9.683, 14.02], [7.033, 7.351, 19.74], [9.661, 4.229, 20.25], [5.254, 2.84, 18.508], [0.443, 7.81, 23.962], [4.643, 4.345, 16.926], [5.698, 0.813, 23.96], [9.51, 7.808, 22.435], [5.691, 4.313, 23.966], [0.536, 2.976, 13.711], [4.264, 0.815, 22.434], [2.883, 7.81, 23.905], [6.842, 6.062, 23.538], [5.379, 2.566, 22.145], [1.489, 4.853, 16.724], [5.371, 6.064, 22.151], [1.606, 9.993, 17.21], [2.852, 9.56, 21.949], [10.164, 2.526, 19.082], [3.335, 2.743, 19.588], [4.86, 3.041, 15.488], [1.594, 9.557, 23.53], [0.314, 8.688, 18.278], [8.104, 9.56, 21.95], [6.747, 2.47, 19.757], [0.44, 4.308, 23.964], [9.515, 0.809, 22.432], [6.845, 9.562, 23.532], [6.614, 0.365, 19.748], [8.197, 1.153, 16.016], [1.591, 6.057, 23.534], [4.886, 6.029, 18.116], [4.805, 9.694, 19.546], [2.759, 1.031, 16.809], [2.872, 9.228, 18.673], [9.417, 3.906, 14.458], [0.596, 6.444, 15.797], [6.719, 9.73, 15.855], [2.398, 8.68, 15.954], [4.316, 7.806, 20.319], [5.78, 7.516, 15.588], [8.454, 9.514, 19.476], [10.414, 7.543, 13.352], [4.041, 7.69, 16.968], [1.61, 7.638, 19.823], [8.94, 5.974, 13.35], [4.963, 0.092, 15.095], [8.358, 3.452, 16.367], [6.677, 5.003, 16.392], [1.994, 7.41, 14.089], [10.341, 1.271, 14.514], [9.586, 9.561, 12.976], [7.976, 7.501, 12.074], [10.375, 3.726, 17.382], [9.444, 0.542, 11.416]]}, "structure_after_r2SCAN": {"cell_angstrom": [10.5, 10.5, 29.0], "elements": "O Si O O Si O O O O O O O Si Si O O Si Si O O Si O O O O O O Si Si O Si Si O Si Si Si O Si O O O Si Si O O O O O Si Si O O Si Si O O O O O O Si O O O O Si O O O O Si O O O O Hf O O Hf O O O O O O O Hf O O O O O O Hf O O O O Hf O O O Hf Hf O O Hf Hf O O O O O O O O Hf O Hf O Hf Hf O Hf O Hf O Hf O Hf Hf O Hf O O Hf O Hf Hf O O Hf O Hf O O O O Gd O O O Ce O Gd Ce Ce O Gd O Gd O Ce O O O", "tags": "1110101000100111000001001001111110110001010111110001001000010100101100101222221122111122212121221122121111222111111212221222212121112121222112111111111111111111111111", "positions_angstrom": [[2.804, 2.654, 9.583], [3.744, 6.564, 11.169], [1.003, 2.764, 11.383], [10.174, 3.996, 5.032], [9.513, 0.421, 9.788], [6.128, 1.006, 5.51], [8.154, 1.068, 9.142], [4.032, 7.667, 8.134], [0.287, 7.834, 7.348], [8.171, 8.088, 7.698], [10.097, 9.562, 15.59], [9.475, 1.37, 5.424], [5.433, 10.312, 6.405], [3.097, 4.276, 9.336], [9.692, 9.212, 9.653], [2.182, 0.443, 11.006], [9.619, 8.668, 8.098], [2.504, 10.096, 6.666], [2.319, 4.42, 5.411], [2.261, 8.677, 5.864], [0.765, 8.012, 5.804], [6.969, 7.101, 9.742], [1.303, 0.606, 6.293], [10.314, 9.224, 5.193], [2.196, 9.367, 13.078], [5.412, 8.695, 6.087], [7.575, 3.194, 5.334], [1.63, 1.714, 10.234], [5.332, 10.462, 10.878], [6.62, 9.488, 11.13], [6.655, 7.835, 11.156], [6.74, 6.334, 15.313], [9.908, 4.088, 9.691], [4.936, 7.294, 6.83], [9.649, 0.634, 15.827], [0.555, 4.266, 10.804], [6.409, 2.52, 7.637], [6.594, 1.3, 8.698], [6.242, 6.45, 7.277], [1.703, 4.942, 9.901], [8.523, 5.543, 8.256], [2.832, 0.192, 12.492], [10.264, 0.127, 6.077], [5.767, 1.343, 10.101], [4.113, 5.219, 10.201], [1.892, 6.472, 18.321], [6.862, 5.648, 13.838], [5.187, 7.271, 11.542], [9.132, 2.937, 5.741], [0.816, 5.0, 5.665], [6.099, 10.469, 7.888], [2.823, 7.676, 10.297], [6.217, 2.586, 6.012], [9.75, 4.507, 8.13], [0.125, 4.806, 12.244], [9.269, 3.171, 7.345], [0.504, 5.069, 7.263], [4.152, 6.164, 5.953], [0.719, 6.55, 5.1], [4.453, 9.627, 9.851], [3.755, 4.588, 6.184], [0.379, 1.256, 9.309], [2.544, 9.824, 8.258], [3.454, 4.271, 7.747], [2.948, 6.233, 12.501], [7.463, 6.754, 8.27], [9.156, 6.269, 17.897], [8.268, 6.982, 15.384], [3.888, 0.28, 6.264], [4.923, 3.544, 5.685], [3.367, 8.708, 9.168], [9.679, 10.195, 7.54], [2.866, 3.877, 17.823], [2.851, 2.652, 21.865], [0.126, 2.644, 22.06], [4.256, 7.893, 22.356], [2.884, 0.895, 23.816], [8.135, 0.896, 23.817], [9.699, 7.703, 16.668], [2.47, 1.508, 13.43], [0.119, 6.14, 22.064], [8.129, 4.394, 23.831], [1.67, 3.601, 15.056], [8.105, 2.625, 18.422], [4.175, 4.48, 20.328], [5.32, 9.358, 17.755], [9.502, 4.39, 22.356], [2.88, 4.392, 23.826], [0.445, 0.889, 23.875], [8.185, 9.027, 17.418], [2.843, 6.138, 21.868], [9.662, 7.72, 20.283], [8.093, 6.138, 21.87], [8.543, 6.013, 19.707], [8.102, 2.654, 21.87], [0.126, 9.638, 22.057], [3.301, 5.696, 15.958], [4.107, 1.051, 20.205], [1.593, 2.643, 23.448], [8.132, 7.891, 23.821], [1.471, 2.176, 19.423], [5.691, 7.898, 23.885], [5.471, 6.124, 19.867], [3.606, 1.617, 15.167], [4.454, 0.249, 12.2], [6.918, 4.683, 19.862], [4.256, 4.394, 22.355], [6.844, 2.646, 23.452], [5.372, 9.643, 22.064], [10.4, 0.967, 17.254], [9.447, 0.924, 20.154], [7.762, 9.698, 13.945], [7.024, 7.404, 19.671], [9.672, 4.33, 20.191], [5.219, 2.909, 18.467], [0.441, 7.892, 23.88], [4.62, 4.383, 16.9], [5.695, 0.894, 23.878], [9.507, 7.889, 22.353], [5.688, 4.394, 23.884], [0.529, 2.976, 13.665], [4.261, 0.896, 22.352], [2.88, 7.891, 23.823], [6.839, 6.144, 23.456], [5.377, 2.647, 22.063], [1.473, 4.876, 16.665], [5.369, 6.146, 22.069], [1.56, 10.1, 17.204], [2.85, 9.642, 21.867], [10.14, 2.634, 19.078], [3.297, 2.814, 19.543], [4.839, 3.068, 15.486], [1.592, 9.639, 23.448], [0.266, 8.746, 18.202], [8.102, 9.642, 21.868], [6.705, 2.547, 19.722], [0.438, 4.39, 23.882], [9.512, 0.891, 22.35], [6.842, 9.643, 23.45], [6.588, 0.446, 19.697], [8.122, 1.18, 15.944], [1.588, 6.138, 23.452], [4.892, 6.055, 18.064], [4.761, 9.775, 19.525], [2.711, 1.126, 16.814], [2.792, 9.368, 18.694], [9.42, 3.939, 14.404], [0.541, 6.441, 15.751], [6.58, 9.806, 15.821], [2.273, 8.76, 15.968], [4.306, 7.873, 20.241], [5.706, 7.548, 15.554], [8.423, 9.602, 19.396], [10.357, 7.564, 13.308], [3.934, 7.715, 16.978], [1.553, 7.754, 19.761], [8.922, 5.953, 13.33], [4.782, 0.156, 15.063], [8.316, 3.474, 16.324], [6.626, 5.047, 16.343], [1.967, 7.43, 14.05], [10.279, 1.314, 14.452], [9.355, 9.514, 12.903], [7.965, 7.552, 12.07], [10.359, 3.781, 17.371], [9.488, 0.576, 11.401]]}, "run_times": ["melt and quench of 2 cells with the learned potential PET-MAD, 64 runs (166 atoms): 2,301 to 6,951 s each on 4 vCPUs (AMD EPYC, Intel Xeon).", "r²SCAN relaxation in VASP, 128 runs (166 atoms): 1,410 to 22,341 s each on 16 vCPUs (AMD EPYC, Intel Xeon).", "HSE06 single point in VASP, 4 runs (166 atoms): 1,555 to 2,785 s each on 16 vCPUs (AMD EPYC, Intel Xeon)."]}